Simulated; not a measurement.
{"formula": "Li2BaIn2Sn2", "space_group": "R-3m", "property": "orbital make-up of the electronic states", "method": {"name": "r²SCAN, with Löwdin's projections of the states", "program": "our DFT code", "known_error": "In our tests on 61 crystals, our DFT code and VASP agreed within 0.05 eV on a centre and 1 point on a share nine times in ten, but another choice of orbitals often changes a share by 10 to 60% of itself, and typically moves a centre by 0.1 eV, or by 0.3 for an early metal's d and 0.7 for a metal's p."}, "notes": ["Our DFT code projects the states on free atoms' orbitals, made orthogonal by Löwdin's method, and our own script averages over energy, so counts and shares are approximate.", "A shell's centre is the mean energy of the middle 80% of its filled states, over all its element's atoms, and its marks are the means around their 10% and 90% points. Its count includes its share of the bonds, so a formally empty shell has one too.", "Energies are from the Fermi level, and states are counted down to −17 eV. A shell may have gaps between its marks, so its centre is a mean and needn't be a level. Weight in a distant band can pull a mark far out, and the centre too.", "Densities of states are of both spins, and are converged to about 5%, except beside narrow peaks and in dips. Those at the Fermi level are averaged over about 0.1 eV, so beside a steep edge they take in its tail.", "The rest of the states lies in shells that aren't named, such as most elements' outer s, or in no orbital, as between the atoms. Most metals' empty p shells aren't projected on, so their neighbours' counts and shares take in part of that weight.", "The empty d shell of Ba is projected on for the shares, and not for the counts.", "The d shell of Ba is wide enough to take in part of the neighbours' states, so its weight at the Fermi level can be too high.", "These states are calculated without spin–orbit coupling, which would split Ba 5p, In 5p and Sn 5p."], "values": {"filled_shells": {"Ba 5p": {"electrons_per_atom": 6.0, "centre_eV": -14.57, "lower_mark_eV": -14.7, "upper_mark_eV": -14.4}, "In 5s": {"electrons_per_atom": 1.1, "centre_eV": -6.64, "lower_mark_eV": -9.2, "upper_mark_eV": -3.5}, "In 5p": {"electrons_per_atom": 2.4, "centre_eV": -3.56, "lower_mark_eV": -8.1, "upper_mark_eV": -1.4}, "Sn 5s": {"electrons_per_atom": 1.5, "centre_eV": -7.68, "lower_mark_eV": -9.3, "upper_mark_eV": -3.7}, "Sn 5p": {"electrons_per_atom": 3.3, "centre_eV": -2.69, "lower_mark_eV": -6.1, "upper_mark_eV": -1.1}}, "states_at_the_fermi_level_per_eV_per_atom": 0.11, "mean_states_per_eV_per_atom_in_ranges_from_the_fermi_level": {"−1.5 to 0 eV": 0.19, "−0.3 to 0 eV": 0.057, "0 to 0.3 eV": 0.15, "0 to 1.5 eV": 0.53}, "shares_at_the_fermi_level_percent": {"Ba 5d": 25, "Sn 5p": 24, "In 5s": 14, "In 5p": 14, "Sn 5s": 6, "the rest": 16}, "states_at_the_fermi_level_per_eV_per_atom_of_its_element": {"Ba 5d": 0.18, "In 5s": 0.053, "In 5p": 0.051, "Sn 5s": 0.023, "Sn 5p": 0.091}}, "structure": {"cell": {"a": 4.801, "c": 28.21}, "sites": [["Li", "6c", 0, 0, 0.1474], ["Ba", "3a", 0, 0, 0], ["In", "6c", 0, 0, 0.4478], ["Sn", "6c", 0, 0, 0.2548]], "relaxed_in": "r²SCAN", "starting_structure": "a calculated one from the Alexandria database"}, "ground_state": {"method": "r²SCAN", "program": "our DFT code", "energy_above_hull_meV_per_atom": 0, "magnetic_order": "none"}, "notes_on_the_results": {"notes": ["Within 1.5 eV of the Fermi level the density of states, per eV and atom and averaged over about 0.1 eV, is highest (0.87) at +0.95 eV. Within 1.5 eV of the Fermi level it is lowest (0.051) at −0.20 eV."]}, "run_times": {"this_property": ["Our DFT code, r²SCAN single point with density of states, 2 runs (7 atoms, 9×9×9 k-mesh, 16×16×16 k-mesh for the density of states): 33 s each on 16 vCPUs (Intel Xeon).", "Of these, the runs added for the analysis of the shells (methods run: r²SCAN) used 8.8 vCPU-minutes.", "Of these, the runs added for the analysis of the Fermi level (methods run: r²SCAN) used 8.8 vCPU-minutes.", "A calculation may also rest on runs that weren't added for it."]}}